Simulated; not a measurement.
{"formula": "Zr2NiPt9", "space_group": "P4/mmm", "property": "orbital make-up of the electronic states", "method": {"name": "r²SCAN, with Löwdin's projections of the states", "program": "our DFT code", "known_error": "In our tests on 61 crystals, our DFT code and VASP agreed within 0.05 eV on a centre and 1 point on a share nine times in ten, but another choice of orbitals often changes a share by 10 to 60% of itself, and typically moves a centre by 0.1 eV, or by 0.3 for an early metal's d and 0.7 for a metal's p."}, "notes": ["Our DFT code projects the states on free atoms' orbitals, made orthogonal by Löwdin's method, and our own script averages over energy, so counts and shares are approximate.", "A shell's centre is the mean energy of the middle 80% of its filled states, over all its element's atoms, and its marks are the means around their 10% and 90% points. Its count includes its share of the bonds, so a formally empty shell has one too.", "Energies are from the Fermi level, and states are counted down to −12 eV, or −17 for Zr 4d. A shell may have gaps between its marks, so its centre is a mean and needn't be a level. Weight in a distant band can pull a mark far out, and the centre too.", "Densities of states are of both spins, and are converged to about 5%, except beside narrow peaks and in dips. Those at the Fermi level are averaged over about 0.1 eV, so beside a steep edge they take in its tail.", "The rest of the states lies in shells that aren't named, such as most elements' outer s, or in no orbital, as between the atoms. Most metals' empty p shells aren't projected on, so their neighbours' counts and shares take in part of that weight.", "These states are calculated without spin–orbit coupling, which would split Pt 5d.", "The remaining notes are on the crystal's structure and ground state.", "r²SCAN can give a metal moments that are too large, or that the real one lacks, and can choose the wrong order."], "values": {"filled_shells": {"Zr 4d": {"electrons_per_atom": 2.9, "centre_eV": -3.75, "lower_mark_eV": -6.3, "upper_mark_eV": -1.0}, "Ni 3d": {"electrons_per_atom": 8.5, "centre_eV": -2.69, "lower_mark_eV": -4.7, "upper_mark_eV": -1.0}, "Pt 5d": {"electrons_per_atom": 9.0, "centre_eV": -3.55, "lower_mark_eV": -5.9, "upper_mark_eV": -1.1}}, "states_at_the_fermi_level_per_eV_per_atom": 0.64, "mean_states_per_eV_per_atom_in_ranges_from_the_fermi_level": {"−1.5 to 0 eV": 0.88, "−0.3 to 0 eV": 0.74, "0 to 0.3 eV": 0.6, "0 to 1.5 eV": 0.32}, "shares_at_the_fermi_level_percent": {"Pt 5d": 72, "Ni 3d": 13, "Zr 4d": 6, "the rest": 9}, "states_at_the_fermi_level_per_eV_per_atom_of_its_element": {"Zr 4d": 0.22, "Ni 3d": 1.04, "Pt 5d": 0.61}}, "structure": {"cell": {"a": 3.976, "c": 11.902}, "sites": [["Zr", "2g", 0, 0, 0.3254], ["Ni", "1a", 0, 0, 0], ["Pt", "1c", 0.5, 0.5, 0], ["Pt", "2e", 0, 0.5, 0.5], ["Pt", "2h", 0.5, 0.5, 0.331], ["Pt", "4i", 0, 0.5, 0.1611]], "relaxed_in": "r²SCAN", "starting_structure": "a calculated one from the Alexandria database"}, "ground_state": {"method": "r²SCAN", "program": "our DFT code", "energy_above_hull_meV_per_atom": 11, "magnetic_order": "antiferromagnetic"}, "notes_on_the_results": {"notes": ["Within 1.5 eV of the Fermi level the density of states, per eV and atom and averaged over about 0.1 eV, is highest (1.32) at −1.25 eV. Within 1.5 eV of the Fermi level it is lowest (0.058) at +1.00 eV."]}, "run_times": {"this_property": ["Our DFT code, r²SCAN single point with density of states (24 atoms, 225 k-points, 1,377-point k-mesh for the density of states, spin-polarised): 9.6 min on 16 vCPUs (AMD EPYC)."]}}